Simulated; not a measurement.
{"formula": "K5NaCe2(SO4)6", "space_group": "C2/m", "property": "a calculation that gave no result", "of": {"calculation": "the dielectric response"}, "method": {"name": "the dielectric response, for the crystal as relaxed in r²SCAN+U (U = 1 eV on Ce)", "program": "dft"}, "notes": ["Perturbation theory here doesn't take r²SCAN+U with spin. So this calculation moves atoms for the vibrations and the Born charges, and takes the electronic permittivity from HSE06, or failing that from PBEsol. It also repeats the whole in PBEsol, for comparison.", "The remaining notes are on the crystal's structure and ground state.", "In our tests on UO₂, CeO₂ and CeF₃, the gap in r²SCAN+U was about 1 to 3 eV too narrow (against the measured gaps in Chen and Kaltsoyannis, J. Phys. Chem. C 126, 11426, 2022; Lukens et al., Chemical Science, 2023; and Itoh et al., Journal of Luminescence, 2009).", "r²SCAN+U can choose the wrong magnetic order, or give one to a crystal that really has none."], "caution": "The crystal's structure or ground state is in some doubt; see the notes after the results.", "structure": {"cell": {"a": 9.212, "b": 16.353, "c": 7.726, "beta": 110.73}, "sites": [["K", "2a", 0, 0, 0], ["K", "8j", 0.2235, 0.3441, 0.6189], ["Na", "2c", 0, 0, 0.5], ["Ce", "4g", 0, 0.3571, 0], ["S", "4i", 0.4032, 0, 0.6928], ["S", "8j", 0.1256, 0.1649, 0.8167], ["O", "4i", 0.2687, 0, 0.5214], ["O", "4i", 0.3569, 0, 0.8599], ["O", "8j", -0.0011, 0.4253, 0.7061], ["O", "8j", 0.0174, 0.1, 0.7208], ["O", "8j", 0.0357, 0.2412, 0.8095], ["O", "8j", 0.2143, 0.1407, 0.011], ["O", "8j", 0.2435, 0.1805, 0.7291]], "relaxed_in": "r²SCAN+U (U = 1 eV on Ce)", "starting_structure": "a measured one from the Crystallography Open Database"}, "ground_state": {"method": "r²SCAN+U", "program": "dft", "energy_above_hull_meV_per_atom": 0, "magnetic_order": "ferromagnetic", "kind_of_order_is_decided_in_this_method": false}, "notes_on_the_results": {"notes": ["It was stopped before it finished.", "The remaining notes are on the crystal's structure and ground state.", "The magnetic order is undecided, since the lowest states are too close to rank with confidence.", "An order of the f orbitals shifts atoms by up to 0.01 Å, which is averaged out in the structure that is given."]}, "run_times": {"this_calculation": ["r²SCAN+U finite-difference Γ-point phonons with their ground state, unfinished (38 atoms, 30 k-points, spin-polarised): 5.0 h on 16 vCPUs (Intel Xeon)."]}}